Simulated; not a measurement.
{"formula": "Sr2CaNbO6", "space_group": "P2_1/c", "property": "orbital make-up of the electronic states", "method": {"name": "r²SCAN, with Löwdin's projections of the states", "program": "our DFT code", "known_error": "In our tests on 61 crystals, our DFT code and VASP agreed within 0.05 eV on a centre and 1 point on a share nine times in ten, but another choice of orbitals often changes a share by 10 to 60% of itself, and typically moves a centre by 0.1 eV, or by 0.3 for an early metal's d and 0.7 for a metal's p."}, "notes": ["Our DFT code projects the states on free atoms' orbitals, made orthogonal by Löwdin's method, and our own script averages over energy, so counts and shares are approximate.", "A shell's centre is the mean energy of the middle 80% of its filled states, over all its element's atoms, and its marks are the means around their 10% and 90% points. Its count includes its share of the bonds, so a formally empty shell has one too.", "What a shell has below the lowest energy that is counted, as in the 2s bands of N, O and F, is left out, so its count can be short.", "Energies are from the Fermi level, and states are counted down to −12 eV. A shell may have gaps between its marks, so its centre is a mean and needn't be a level. Weight in a distant band can pull a mark far out, and the centre too.", "Densities of states are of both spins, and are converged to about 5%, except beside narrow peaks and in dips. Those at the Fermi level are averaged over about 0.1 eV, so beside a steep edge they take in its tail.", "The rest of the states lies in shells that aren't named, such as most elements' outer s, or in no orbital, as between the atoms. Most metals' empty p shells aren't projected on, so their neighbours' counts and shares take in part of that weight.", "The empty d shells of Sr and Ca are projected on for the shares, and not for the counts.", "The d shells of Sr and Ca are wide enough to take in part of the neighbours' states, so their weight at the Fermi level can be too high.", "The remaining notes are on the crystal's structure and ground state.", "r²SCAN can give a metal moments that are too large, or that the real one lacks, and can choose the wrong order."], "caution": "The crystal's structure or ground state is in some doubt; see the notes after the results.", "structure": {"cell": {"a": 5.803, "b": 5.983, "c": 10.068, "beta": 124.86}, "sites": [["Sr", "4e", 0.2311, 0.0488, 0.7458], ["Ca", "2a", 0, 0, 0], ["Nb", "2d", 0.5, 0, 0.5], ["O", "4e", 0.1828, 0.1898, 0.4565], ["O", "4e", 0.259, 0.7303, 0.4458], ["O", "4e", 0.3628, 0.0339, 0.2695]], "relaxed_in": "r²SCAN", "starting_structure": "a calculated one from the Alexandria database"}, "values": {"filled_shells": {"Nb 4d": {"electrons_per_atom": 2.5, "centre_eV": -3.1, "lower_mark_eV": -3.5, "upper_mark_eV": -2.5}, "O 2p": {"electrons_per_atom": 5.1, "centre_eV": -1.54, "lower_mark_eV": -3.2, "upper_mark_eV": -0.3}}, "states_at_the_fermi_level_per_eV_per_atom": 0.38, "mean_states_per_eV_per_atom_in_ranges_from_the_fermi_level": {"−1.5 to 0 eV": 1.14, "−0.3 to 0 eV": 0.81, "0 to 0.3 eV": 0.33, "0 to 1.5 eV": 0.067}, "shares_at_the_fermi_level_percent": {"O 2p": 95, "Sr 4d": 2, "Ca 3d": 1, "the rest": 2}, "states_at_the_fermi_level_per_eV_per_atom_of_its_element": {"Sr 4d": 0.044, "Ca 3d": 0.031, "Nb 4d": 0.013, "O 2p": 0.6}}, "ground_state": {"method": "r²SCAN", "program": "our DFT code", "energy_above_hull_meV_per_atom": 95, "magnetic_order": "ferromagnetic", "kind_of_order_is_decided_in_this_method": false}, "notes_on_the_results": {"notes": ["Within 1.5 eV of the Fermi level the density of states, per eV and atom and averaged over about 0.1 eV, is highest (1.65) at −0.40 eV. It stays above half of that from −1.63 to −0.12 eV, which reaches beyond those 1.5 eV. Within 1.5 eV of the Fermi level it is lowest (0.000) at the upper end of that range.", "The remaining notes are on the crystal's structure and ground state.", "The magnetic order is undecided, since the lowest states are too close to rank with confidence.", "The crystal's carriers and moments are those of holes in its anions' p bands. A functional without exact exchange spreads such holes too far, and so can a hybrid on the same symmetric structure. A real crystal would probably trap them, on single anions or in bonds between two, and not be a magnetic metal."]}, "run_times": {"this_property": ["Our DFT code, r²SCAN single point with density of states, 2 runs (20 atoms, 180 k-points, 1,056-point k-mesh for the density of states, spin-polarised): 2.0 to 2.1 min each on 16 vCPUs (AMD EPYC).", "Of these, the runs added for the analysis of the shells (methods run: r²SCAN) used 32 vCPU-minutes.", "Of these, the runs added for the analysis of the Fermi level (methods run: r²SCAN) used 34 vCPU-minutes.", "A calculation may also rest on runs that weren't added for it."]}}